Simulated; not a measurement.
{"fragment": "AlF3", "formula": "AlF3", "face": "W(110)", "about": "Part of a network of reactions for the thermal atomic layer deposition of W on itself. The slab was cut from the crystal at rev-vdW-DF2's lattice (a = 3.172 Å), and is 6.7 Å thick, with its lowest 50% of atoms held. In rev-vdW-DF2's tests of this slab with Cl, CO and an adatom, a finer k-mesh than the energies' moved an energy of adsorption by up to 0.04 eV (2.1%), a wider cell (where the site was the same) by 0.010 eV (0.5%), and more held layers by 0.02 eV (0.8%), where the percentages are of those energies' mean size.", "method": "Plane-wave PAW DFT. rev-vdW-DF2 made the structures and vibrations, from starts that learned potentials proposed, and r²SCAN+rVV10, optB88-vdW and RPBE are single points on those structures. optB88-vdW is close kin to rev-vdW-DF2, so their agreement shows little, and RPBE has no dispersion, so it binds large fragments too weakly. A star marks what is adsorbed. Each fragment is alone in its cell on a clean face, where a film that grows is crowded and rough. Energies are electronic, with no zero-point energy unless they say so. The slab is W64, with its lowest 32 atoms held, in a cell of 1.14 nm² by 22.5 Å, with a dipole correction. Its k-mesh is 3×3 for structures and 3×3 for energies, which are extrapolated from a Gaussian smearing of 0.2 eV. Each energy had a search for lower electronic states. rev-vdW-DF2's also tested for a magnet, and the other methods have spin only where it found one. Free molecules and solids were relaxed in rev-vdW-DF2 too, in cells and meshes of their own, and each method has one cutoff for them and the slab. Atoms count as bonded within 1.22 times the sum of their covalent radii plus 0.1 Å, and hollows of different stacking aren't told apart. Wavenumbers are with the slab held still, so by the reduced mass the stretch of a bond to one of its atoms is too low, by up to about half where that atom is much the lighter.", "search": "The learned potential PET-MAD relaxed 112 starts, which were made by docking it at random sites. It then tried 64 changes to the lowest. Another learned potential relaxed 144 more starts. DFT relaxed 3 of the proposed structures.", "known_errors": ["Against 9 binding energies of H, O and small molecules on Ru, Rh and Ir, derived from measurements, the mean absolute error was 0.33 eV (29% of the mean size) in rev-vdW-DF2, 0.49 (43%) in r²SCAN+rVV10, 0.33 (29%) in optB88-vdW and 0.29 (25%) in RPBE. In rev-vdW-DF2, all of them were too strong. RPBE's error is mostly that of NH₃ and two alkanes, which it binds too weakly or not at all. In rev-vdW-DF2, 7 differences between them of over 0.2 eV (0.61 on average) were 25% off, and 100% had the right sign. So rev-vdW-DF2 missed our pass mark (0.2 eV and 25%, with differences under 50% off and 85% right in sign). Trends between faces are barely tested. No measured case had a halogen, a precursor or a large ligand, or was on Mo or a compound.", "In all 26 whole reactions that were checked against tabulated enthalpies (of metal halides, carbonyls and RuO₄), all four methods put the way from the gaseous precursor to the film too far uphill, by a mean 1.6 to 1.9 eV a molecule (47% to 57% of the mean size). Their spread doesn't show this error, and how it's shared among the steps is unknown.", "A random 75 early fragments were searched again, about three times as hard and from another seed. In rev-vdW-DF2 that found a state over 0.1 eV lower (3% of a mean formation energy) in 6 of them, by at most 0.8 eV. The larger ones among them had had about 50 to 65 starts on PET-MAD, where later ones have 112."], "first_starts_that_became_something_else_on_PET-MAD": {"AlF2* + F*": 3}, "adsorption_energy_eV": {"reaction": "AlF3(g) → AlF3*", "rev-vdW-DF2": -1.97, "r²SCAN+rVV10": -2.36, "optB88-vdW": -2.0, "RPBE": -1.31, "range": "1.05 eV, 55% of their mean size (0.39 eV without RPBE)", "signs": "agree"}, "formation_energy_eV": {"reaction": "Al(solid) + 3 HF(g) → AlF3* + 1.5 H2(g)", "rev-vdW-DF2": -5.69, "r²SCAN+rVV10": -6.15, "optB88-vdW": -6.07, "RPBE": -4.82, "range": "1.33 eV, 23% of their mean size (0.46 eV without RPBE)", "signs": "agree"}, "desorption": {"about": "Whole, by detailed balance with an ideal gas, assuming that every collision sticks with no barrier, on 15 sites a nm². It may react sooner. The adsorbate's atoms vibrate harmonically on a rigid slab, with imaginary modes and those under 50 cm⁻¹ raised to that, which understates the entropy of what is loosely bound.", "°C": [200, 300, 400], "rev-vdW-DF2_zero_point_change_on_adsorbing_eV": 0.01, "free_energy_of_adsorption_at_10_Pa_eV": {"rev-vdW-DF2": [-0.72, -0.47, -0.23], "r²SCAN+rVV10": [-1.11, -0.86, -0.61], "optB88-vdW": [-0.75, -0.5, -0.26], "RPBE": [-0.06, 0.19, 0.44]}, "log10_rate_constant_per_s": {"rev-vdW-DF2": [-3.8, -0.3, 2.2], "r²SCAN+rVV10": [-7.9, -3.7, -0.7], "optB88-vdW": [-4.1, -0.5, 1.9], "RPBE": [3.3, 5.6, 7.1], "range": [11.2, 9.3, 7.8], "range_without_RPBE": [4.1, 3.4, 2.9]}}, "in_rev-vdW-DF2": {"bonded": "Al to 3 W; F to 1 W (×2)", "bonds_to_the_slab_Å": {"Al1–W(s)": [2.73, 2.95, 2.95], "F3–W(s)": [2.22], "F4–W(s)": [2.22]}, "own_bonds_Å": {"Al1–F2": 1.66, "Al1–F3": 1.78, "Al1–F4": 1.78}, "bader_charge_e": -0.28, "bader_charges_e": {"Al1": 2.28, "F2": -0.87, "F3": -0.85, "F4": -0.85}, "work_function_eV": {"clean": 5.02, "with_it": 5.61}, "d_band_centre_of_the_bonded_atoms_when_clean_eV": 0.0, "largest_move_of_a_slab_atom_Å": 0.1, "wavenumbers_cm-1": "73 82 110 111 176 188 210 286 367 516 574 825", "poses_and_their_eV_above_it_on_the_structures_mesh": [["Al to 3 W; F to 1 W (×2)", 0.0], ["Al to 3 W; F to 1 W (×2)", 0.03]], "structure_Å": "Al1 0.00 0.00 2.39; F2 -0.67 0.48 3.82; F3 0.10 -1.77 2.30; F4 1.71 0.49 2.30; W(s) -1.07 0.75 -0.01; W(s) -0.16 -1.85 0.10; W(s) 1.69 0.76 0.10"}, "run_times": ["a search for a fragment's poses with the learned potential PET-MAD (68 atoms): 279 s on 16 vCPUs (AMD EPYC).", "relaxations with a learned potential, and not DFT (68 atoms): 19 s on one shared H100.", "rev-vdW-DF2 relaxation of a slab, 4 runs (64 to 68 atoms): 78 to 238 s each on 16 vCPUs (AMD EPYC, Intel Xeon).", "rev-vdW-DF2 single point on a slab, with a search for lower electronic states, 3 runs (64 to 68 atoms): 35 to 610 s each on 16 vCPUs (AMD EPYC).", "r²SCAN+rVV10 single point on a slab, with a search for lower electronic states, 2 runs (64 to 68 atoms): 196 to 199 s each on 16 vCPUs (Intel Xeon).", "optB88-vdW single point on a slab, with a search for lower electronic states, 2 runs (64 to 68 atoms): 44 to 75 s each on 16 vCPUs (AMD EPYC).", "RPBE single point on a slab, with a search for lower electronic states, 2 runs (64 to 68 atoms): 35 to 36 s each on 16 vCPUs (AMD EPYC).", "rev-vdW-DF2 force constants of an adsorbate by finite differences in the DFT code (68 atoms): 1,111 s on 16 vCPUs (AMD EPYC)."]}